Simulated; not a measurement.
{"formula": "Hf7Co2Bi2", "space_group": "Imm2", "property": "orbital make-up of the electronic states", "method": {"name": "r²SCAN, with Löwdin's projections of the states", "program": "our DFT code", "known_error": "In our tests on 61 crystals, our DFT code and VASP agreed within 0.05 eV on a centre and 1 point on a share nine times in ten, but another choice of orbitals often changes a share by 10 to 60% of itself, and typically moves a centre by 0.1 eV, or by 0.3 for an early metal's d and 0.7 for a metal's p."}, "notes": ["Our DFT code projects the states on free atoms' orbitals, made orthogonal by Löwdin's method, and our own script averages over energy, so counts and shares are approximate.", "A shell's centre is the mean energy of the middle 80% of its filled states, over all its element's atoms, and its marks are the means around their 10% and 90% points. Its count includes its share of the bonds, so a formally empty shell has one too.", "Energies are from the Fermi level, and states are counted down to −12 eV, or −17 for Hf 5d, Bi 6s and Bi 6p. A shell may have gaps between its marks, so its centre is a mean and needn't be a level. Weight in a distant band can pull a mark far out, and the centre too.", "Densities of states are of both spins, and are converged to about 5%, except beside narrow peaks and in dips. Those at the Fermi level are averaged over about 0.1 eV, so beside a steep edge they take in its tail.", "The rest of the states lies in shells that aren't named, such as most elements' outer s, or in no orbital, as between the atoms. Most metals' empty p shells aren't projected on, so their neighbours' counts and shares take in part of that weight.", "These states are calculated without spin–orbit coupling, which would split Bi 6p and Hf 5d.", "The remaining notes are on the crystal's structure and ground state.", "r²SCAN puts the magnetic metals Cr, Fe and Co too low in energy beside many of their compounds, so one that has been made can seem unstable, most of all where that element is among its competing phases."], "values": {"filled_shells": {"Hf 5d": {"electrons_per_atom": 3.0, "centre_eV": -1.98, "lower_mark_eV": -4.4, "upper_mark_eV": -0.3}, "Co 3d": {"electrons_per_atom": 7.9, "centre_eV": -2.2, "lower_mark_eV": -3.0, "upper_mark_eV": -1.0}, "Bi 6s": {"electrons_per_atom": 1.6, "centre_eV": -11.78, "lower_mark_eV": -12.8, "upper_mark_eV": -7.7}, "Bi 6p": {"electrons_per_atom": 3.6, "centre_eV": -3.46, "lower_mark_eV": -5.6, "upper_mark_eV": -1.1}}, "states_at_the_fermi_level_per_eV_per_atom": 0.74, "mean_states_per_eV_per_atom_in_ranges_from_the_fermi_level": {"−1.5 to 0 eV": 0.85, "−0.3 to 0 eV": 0.79, "0 to 0.3 eV": 0.72, "0 to 1.5 eV": 0.72}, "shares_at_the_fermi_level_percent": {"Hf 5d": 70, "Co 3d": 14, "Bi 6p": 7, "the rest": 8}, "states_at_the_fermi_level_per_eV_per_atom_of_its_element": {"Hf 5d": 0.82, "Co 3d": 0.58, "Bi 6s": 0.015, "Bi 6p": 0.29}}, "structure": {"cell": {"a": 3.47, "b": 14.738, "c": 9.009}, "sites": [["Hf", "2a", 0, 0, 0], ["Hf", "4d", 0, 0.1448, 0.4327], ["Hf", "4d", 0, 0.3193, 0.6358], ["Hf", "4d", 0, 0.3421, 0.277], ["Co", "4d", 0, 0.233, 0.948], ["Bi", "2a", 0, 0, 0.6675], ["Bi", "2b", 0, 0.5, 0.7825]], "relaxed_in": "r²SCAN", "starting_structure": "a calculated one from the Alexandria database"}, "ground_state": {"method": "r²SCAN", "program": "our DFT code", "energy_above_hull_meV_per_atom": 71, "magnetic_order": "none"}, "notes_on_the_results": {"notes": ["Within 1.5 eV of the Fermi level the density of states, per eV and atom and averaged over about 0.1 eV, is highest (0.97) at −1.00 eV. Within 1.5 eV of the Fermi level it is lowest (0.52) at +1.40 eV."]}, "run_times": {"this_property": ["Our DFT code, r²SCAN single point with density of states (11 atoms, 11×11×11 k-mesh, 20×20×20 k-mesh for the density of states): 16 min on 16 vCPUs (Intel Xeon)."]}}